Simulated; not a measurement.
{"formula": "Er5S7", "space_group": "C2/m", "property": "relaxed structure and formation energy", "method": {"name": "r²SCAN", "program": "our DFT code", "known_error": "On compounds of trivalent lanthanides with 4f in the core in our tests, it missed measured volumes by 1.5% and five formation enthalpies by 0.1 eV per atom on average. Its competing phases and elements may have used one too. Put on one zero, their energies agreed within 0.13 meV per atom in nine of ten, but about one magnetic run in fifty ended in another state."}, "notes": ["A learned potential took the relaxation's first steps, and DFT finished it. No distortion of lower symmetry was looked for, except any that an order of spins or orbitals brings, so the crystal may be unstable against one.", "The hull is built from a list of measured and predicted phases of these elements, in the same method. Most of those were relaxed by a learned potential and then loosely by DFT, which in a few left the potential's cell as it was.", "The states at the Fermi level are averaged over about 0.1 eV.", "A label such as Er1 counts that element's sites, in the structure's order.", "Er is calculated as trivalent, with its 4f electrons held in the core, so their moment and levels are left out. Its PAW file is pslibrary's, regenerated with an added f projector that was set by agreement with VASP."], "structure": {"cell": {"a": 12.677, "b": 3.757, "c": 11.484, "beta": 104.56}, "sites": [["Er", "2a", 0, 0, 0], ["Er", "4i", 0.1117, 0, 0.4215], ["Er", "4i", 0.2999, 0, 0.1873], ["S", "2d", 0, 0.5, 0.5], ["S", "4i", 0.0414, 0, 0.7851], ["S", "4i", 0.2591, 0, 0.6469], ["S", "4i", 0.3412, 0, 0.9485]], "relaxed_in": "r²SCAN", "before_relaxation": {"source": "a calculated one from the Materials Project", "space_group": "C2/m", "cell": {"a": 12.666, "b": 3.753, "c": 11.487, "beta": 104.56}, "sites": [["Er", "2a", 0, 0, 0], ["Er", "4i", 0.1114, 0, 0.4215], ["Er", "4i", 0.3001, 0, 0.1875], ["S", "2d", 0, 0.5, 0.5], ["S", "4i", 0.0412, 0, 0.7852], ["S", "4i", 0.259, 0, 0.647], ["S", "4i", 0.3411, 0, 0.9487]]}}, "values": {"formation_energy_eV_per_atom": -2.38, "energy_above_hull_meV_per_atom": 6, "band_gap_eV": 0.0, "states_at_fermi_level_per_eV_per_atom": 0.11, "unenhanced_sommerfeld_coefficient_mJ_per_K2_per_mol_of_atoms": 0.26, "density_g_per_cm3": 6.66, "volume_Å3_per_atom": 22.05, "magnetic_order_without_4f_moments": "none", "dimensions_of_bonding": 3, "is_polar": false, "nearest_neighbours_Å": {"Er–S": 2.64}, "neighbours": {"Er1 and Er2": "6 S at 2.64 to 2.79 Å [ErS₆ octahedron, angles 84 to 96°]", "Er3": "7 S at 2.71 to 2.92 Å", "S1": "4 Er at 2.64 Å", "S2": "4 Er (1 at 2.65, 1 at 2.66 and 2 at 2.71 Å)", "S3": "5 Er (2 at 2.73, 1 at 2.79 and 2 at 2.90 Å)", "S4": "5 Er (2 at 2.71, 2 at 2.78 and 1 at 2.92 Å)"}, "shortest_distances_of_other_pairs_Å": {"Er–Er": 3.72}, "lowest_mixture_of_other_formulas": [{"formula": "Er3S4", "space_group": "C2/m", "share_of_atoms": 0.583, "formation_energy_eV_per_atom": -2.379, "structure_is_by_analogy": true}, {"formula": "Er2S3", "space_group": "Ia-3", "share_of_atoms": 0.417, "formation_energy_eV_per_atom": -2.398, "structure_is_by_analogy": true}], "energy_above_that_mixture_meV_per_atom": 6}, "measured": ["Measured: density 6.71 g/cm³ (x-ray)."], "notes_on_the_results": {"notes": ["The formation energy is relative to hcp Er (with weak ferromagnetic 5d moments in r²SCAN; another order or stacking of that metal may lie slightly lower) and orthorhombic S₈.", "The Er₂S₃ in the mixture lies 11 meV per atom below a measured form, which is in space group P2_1/m (COD 1526828).", "No other structure of this formula was found to lie lower.", "The relaxed crystal is itself among the listed phases, one from the Materials Project, and the Materials Project or the COD lists a sample in its space group.", "Formation energies here have false steps from one lanthanide to the next. The energy above the hull mostly cancels these steps. These calculations overstate the lanthanides' contraction. In our r²SCAN tests against measured cells, insulators' volumes were typically 2% too large with Pr or Nd and 1 to 2% too small with Dy to Tm, against 0.5% too large with Y, La or Lu.", "No lower state came from starting with parallel spins.", "In r²SCAN the crystal came out without moments, but a metal with much Er can have a lower state with weak 5d moments, as the element has. Its formation energy, and any height above the hull, would then be slightly too high."]}, "run_times": {"relaxation_and_ground_state": ["Our DFT code, r²SCAN single point, 2 runs (12 atoms): 5 s (120 k-points, light settings) and 7 s (36 k-points, spin-polarised) on 4 vCPUs (AMD EPYC).", "Our DFT code, r²SCAN single point, 3 runs (12 atoms): from 4 s (120 k-points, spin-polarised, light settings) to 12 s (400 k-points) on 16 vCPUs (AMD EPYC), summing to 23 s.", "Our DFT code, r²SCAN relaxation (12 atoms, 160 k-points, 5 steps): 6 s on 16 vCPUs (AMD EPYC).", "Our DFT code, r²SCAN single point with band energies (12 atoms, 180 k-points, bands at 262 k-points): 13 s on 16 vCPUs (AMD EPYC).", "Together these used 12 vCPU-minutes."]}}